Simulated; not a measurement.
{"formula": "Au2MnIn", "space_group": "Fm-3m", "property": "Bader charges", "method": {"name": "r²SCAN, with Bader's analysis of the density", "program": "our DFT code", "known_error": "In our tests on over 100 crystals, our DFT code's and VASP's mean charges of an element differed by 0.01 e in the median, and by about 0.3 e at most, in perchlorates, where our DFT code's match a calculation with all the electrons."}, "notes": ["A Bader charge is not an oxidation state: in a salt it's usually smaller, and in an alloy it also counts how the atoms share the space.", "Our own script averages the atoms' charges, and gives any maximum of the density on a bond between two like atoms of a non-metal or metalloid to those atoms.", "Electrons between the atoms, as in an electride, count as an atom's unless the density has a maximum there.", "The values leave out spin–orbit coupling.", "The remaining notes are on the crystal's structure and ground state.", "r²SCAN can give a metal moments that are too large, or that the real one lacks, and can choose the wrong order."], "caution": "The crystal's structure or ground state is in some doubt; see the notes after the results.", "values": {"mean_charges_e": {"Au": -0.86, "Mn": 0.97, "In": 0.75}, "mean_basin_volumes_Å3": {"Au": 22.0, "Mn": 12.0, "In": 16.0}}, "structure": {"cell": {"a": 6.604}, "sites": [["Au", "8c", 0.25, 0.25, 0.25], ["Mn", "4a", 0, 0, 0], ["In", "4b", 0.5, 0.5, 0.5]], "relaxed_in": "r²SCAN", "starting_structure": "a calculated one from the Alexandria database"}, "ground_state": {"method": "r²SCAN", "program": "our DFT code", "energy_above_hull_meV_per_atom": 67, "magnetic_order": "ferromagnetic", "kind_of_order_is_decided_in_this_method": false}, "notes_on_the_results": {"notes": ["The remaining notes are on the crystal's structure and ground state.", "The magnetic order is undecided, since the lowest states are too close to rank with confidence."]}, "run_times": {"this_property": ["Our DFT code, r²SCAN single point with Bader charges (4 atoms, 16×16×16 k-mesh, spin-polarised): 48 s on 4 vCPUs (AMD EPYC)."]}}